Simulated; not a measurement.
{"formula": "Pb6Se5", "space_group": "C2/m", "property": "Bader charges", "method": {"name": "r²SCAN+rVV10, with Bader's analysis of the density", "program": "our DFT code", "known_error": "In our tests on over 100 crystals, our DFT code's and VASP's mean charges of an element differed by 0.01 e in the median, and by about 0.3 e at most, in perchlorates, where our DFT code's match a calculation with all the electrons."}, "notes": ["A Bader charge is not an oxidation state: in a salt it's usually smaller, and in an alloy it also counts how the atoms share the space.", "Our own script averages the atoms' charges, and gives any maximum of the density on a bond between two like atoms of a non-metal or metalloid to those atoms.", "Electrons between the atoms, as in an electride, count as an atom's unless the density has a maximum there.", "The values leave out spin–orbit coupling."], "values": {"mean_charges_e": {"Pb": 0.77, "Se": -0.92}, "mean_basin_volumes_Å3": {"Pb": 29.0, "Se": 31.0}}, "structure": {"cell": {"a": 7.348, "b": 12.75, "c": 7.431, "beta": 109.3}, "sites": [["Pb", "4i", 0.2624, 0, 0.7514], ["Pb", "8j", 0.2341, 0.3424, 0.736], ["Se", "2a", 0, 0, 0], ["Se", "4g", 0, 0.3239, 0], ["Se", "4h", 0, 0.1653, 0.5]], "relaxed_in": "r²SCAN+rVV10", "starting_structure": "a calculated one from the Alexandria database"}, "ground_state": {"method": "r²SCAN+rVV10", "program": "our DFT code", "energy_above_hull_meV_per_atom": 110, "magnetic_order": "none"}, "notes_on_the_results": {"notes": ["The remaining notes are on the crystal's structure and ground state.", "Spin–orbit coupling takes the ground state's density of states at the Fermi level from 0.08 to 0.15 per eV per atom."]}, "run_times": {"this_property": ["Our DFT code, r²SCAN+rVV10 single point with Bader charges (11 atoms, 288 k-points): 22 s on 16 vCPUs (AMD EPYC)."]}}